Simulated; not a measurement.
{"formula": "C6H5Cl2NaO4S", "space_group": "P2_1/c", "property": "doping limits", "method": {"name": "r²SCAN+rVV10 supercells of the charged native defects, at one k-point, corrected for their size, and set against HSE06's band edges", "program": "VASP 6.6.1, with our DFT code for the band edges and the permittivity, and pydefect 0.10.1 for the correction", "known_error": "Where two crystals' limits differed by 0.75 eV or more, the one with the lower value had reached the higher measured carrier density in 26 of 26 p-type pairs, mostly against three oxides, and 36 of 47 n-type ones, and in wide gaps the limits can be too hopeful by 0.7 eV or more."}, "notes": ["A limit is the Fermi level at which the first of these native defects costs nothing, and says nothing of whether a dopant dissolves or is shallow. The growth may be as rich in Cl as the element is at 0 K, and isn't limited by the hot gas.", "The remaining notes are on the crystal's structure and ground state.", "The gap in r²SCAN+rVV10 is typically 20 to 30% too narrow, by our tests."], "caution": "Some of these results are doubtful; see the notes after them.", "structure": {"cell": {"a": 16.934, "b": 5.42, "c": 10.642, "beta": 105.64}, "sites": [["Na", "4e", 0.0805, 0.1006, 0.2156], ["H", "4e", 0.0661, 0.1537, 0.9218], ["H", "4e", 0.0855, 0.5738, 0.3496], ["H", "4e", 0.2603, 0.6681, 0.7503], ["H", "4e", 0.408, 0.1355, 0.1158], ["H", "4e", 0.4781, 0.1091, 0.8074], ["C", "4e", 0.2534, 0.5332, 0.1156], ["C", "4e", 0.2933, 0.6824, 0.2198], ["C", "4e", 0.296, 0.162, 0.5784], ["C", "4e", 0.3739, 0.6306, 0.2869], ["C", "4e", 0.3766, 0.2117, 0.6466], ["C", "4e", 0.4159, 0.0665, 0.7522], ["O", "4e", 0.05, 0.0706, 0.8373], ["O", "4e", 0.1058, 0.1395, 0.5616], ["O", "4e", 0.1258, 0.6996, 0.6058], ["O", "4e", 0.1395, 0.63, 0.9012], ["S", "4e", 0.1472, 0.5872, 0.04], ["Cl", "4e", 0.2518, 0.1516, 0.9469], ["Cl", "4e", 0.4213, 0.6908, 0.9216]], "relaxed_in": "r²SCAN+rVV10", "starting_structure": "a measured one from the Crystallography Open Database"}, "values": {"host_band_gap_eV": 4.79, "p_type_limit_above_valence_band_eV": null, "n_type_limit_below_conduction_band_eV": null, "growth_for_these_limits": "the only one that competing phases leave", "are_only_lower_bounds": true}, "ground_state": {"method": "r²SCAN+rVV10", "program": "our DFT code", "energy_above_hull_meV_per_atom": 225, "magnetic_order": "none"}, "notes_on_the_results": {"notes": ["The limits are from vacancies of Na, H, C, O, S and Cl; the vacancies of whole H₂O and C₆H₃SCl₂O₃ groups; interstitial Na, H, C, O, S and Cl; the antisites Na on H, Na on C, Na on O, Na on S, Na on Cl, H on Na, H on C, H on O, H on S, H on Cl, C on Na, C on H, C on O, C on S, C on Cl, O on Na, O on H, O on C, O on S, O on Cl, S on Na, S on H, S on C, S on O, S on Cl, Cl on Na, Cl on H, Cl on C, Cl on O and Cl on S. Of the sites of H, C and O, only three each were calculated. Net charges are in brackets, with any spin. The elements' usual charges are no guide here, so each is taken with its electrons paired at growing charges of both signs, up to one that is too great for it, and beyond 4 only as far as its ions' full charges lead. One that involves only Na keeps its usual charge, though. Unpaired electrons are tried where one of those states has a level for them. A listed state needn't be the defect's stable one anywhere in the gap, and at a high charge may include carriers that the host traps beside it. A defect that rebuilds its bonds in a way that wasn't calculated may cost less, which would make a limit too hopeful. No group was calculated as an interstitial. The supercell has 152 atoms, and its images lie 10.8 Å apart. There, at one mean-value k-point, away from Γ, VASP relaxed 663 defect structures with PBEsol, and then, with r²SCAN+rVV10, each defect's best at each charge that it held. A relaxation stops, often at its first step in the second functional, once it is predicted to gain under 4 meV more in the first or 8 meV in the second, and that gain is counted. One that runs out of steps may have up to 50 meV left. The size correction (after Kumagai and Oba) uses a static permittivity of 3.1 to 4.1 by axis.", "Aligned by the mean electrostatic potential, HSE06's valence-band top lies 0.43 eV below r²SCAN+rVV10's, and its conduction-band bottom 0.38 eV above r²SCAN+rVV10's, whose gap is 3.99 eV with the supercell's settings. HSE06 can make a gap this wide too narrow, and both limits too hopeful. In our tests the limits were up to 0.7 eV too hopeful in main-group oxides and nitrides, and the gaps fell shortest in salts, while those of titanates and a tantalate were about right. The chemical potentials are bounded by the crystal's competing phases, calculated in our DFT code with r²SCAN+rVV10 at 0 K, and by H₂ and O₂ at 1000 K and 1 bar, with free energies from CODATA and the NIST-JANAF tables. Any lower form of its own formula is ignored. These energies put the crystal 225 meV per atom above its competing phases of other formulas, so it is taken as level with them, which narrows the chemical potentials' range or fixes them. No growth is in equilibrium with so unstable a crystal. Its own atoms' chemical potentials are on average 0.23 eV higher than those that are used, and one element's may be many times that, which could shift a limit either way.", "p-type limit: not settled, since a calculation gave no energy for the S vacancy (2+), the S vacancy (4+), interstitial C (2+), interstitial O (2+), Na on C (3+), Na on O (3+), Na on S (+), Na on S (3+), Na on Cl (2+), H on Na (2+), H on S (+), H on S (3+), C on Na (3+), C on O (2+), C on S (2+), C on S (4+), O on Na (+), O on Na (3+), O on C (4+), S on Na (3+), S on C (2+), Cl on Na (2+) and Cl on Na (4+), which might pin first. The structures that did settle put it at 4.05 eV or more, counted from the valence-band top into the gap. With the Fermi level at that value, the C₆H₃SCl₂O₃ vacancy (+) costs nothing. This is with chemical potentials, counted from the elements at 0 K, of −3.33 eV for Na, −0.60 eV for H, 0.00 eV for C, −2.08 eV for O, 0.00 eV for S and −0.96 eV for Cl, in equilibrium with elemental C, elemental S, solid CO₂ from the Materials Project, solid NaCl from the Materials Project, solid (H₃O)Cl from the Materials Project and solid (H₃O)Cl·2H₂O from the Materials Project. By these energies the crystal can't form from H₂ and O₂ at 1000 K and 1 bar (−0.71 eV for H and −1.10 eV for O).", "In that growth, with the Fermi level at the valence-band top, the formation energies, in the order in which the donors would pin it, are −4.05 eV for the C₆H₃SCl₂O₃ vacancy (+), −1.19 eV for interstitial H (+), −0.89 eV for Cl on O (+), −0.22 eV for interstitial Na (+), −0.02 eV for H on O (+), 0.19 eV for S on H (+), 0.24 eV for the C vacancy (+, spin 1/2), 0.33 eV for the O vacancy (+, spin 1/2), 0.90 eV for S on Na (2+, spin 1/2), 0.64 eV for Na on O (+), 0.74 eV for S on O (+, spin 1/2), 1.04 eV for C on H (+), 1.06 eV for Na on C (+), 1.11 eV for O on C (+, spin 1/2), 2.28 eV for O on C (2+), 1.18 eV for O on H (+), 1.24 eV for H on C (+), 1.24 eV for interstitial Cl (+), 1.32 eV for S on Na (+), 1.61 eV for S on Cl (+), 1.80 eV for interstitial S (+, spin 1/2), 1.92 eV for O on Cl (+), 2.33 eV for the Cl vacancy (+), 5.00 eV for Cl on C (2+, spin 1/2), 2.54 eV for the H vacancy (+), 3.88 eV for Cl on C (+), 4.17 eV for C on Na (+), 5.15 eV for C on Cl (+) and 6.50 eV for Cl on S (+). Where a defect costs more at a greater charge, by these energies it never takes that charge with the Fermi level in the gap. For the O vacancy (2+), Na on H (+), a lower form of C on H (+), a lower form of C on Cl (+) and a lower form of Cl on C (+) there is only a rough estimate from PBEsol, by which each would pin the Fermi level later. Around the C₆H₃SCl₂O₃ vacancy (+), its 3 nearest Cl (at first 3.49 to 4.08 Å away) move about 0.1 Å outwards, and its 3 nearest H (at first 3.87 to 4.25 Å away) move by up to 0.1 Å outwards and 0.2 Å inwards, counted from where the group's middle was.", "n-type limit: not settled, since a calculation gave no energy for the S vacancy (4−), the S vacancy (6−), the C₆H₃SCl₂O₃ vacancy (−), interstitial O (2−), interstitial O (4−), interstitial S (2−), interstitial S (4−), Na on S (3−), H on Na (2−), H on Na (4−), Cl on Na (4−), Cl on C (3−) and Cl on S (3−), which might pin first. The structures that did settle put it at 1.40 eV or more, counted from the conduction-band bottom into the gap. With the Fermi level at that value, S on Cl (−) costs nothing. This is in the same growth.", "In that growth, with the Fermi level at the conduction-band bottom, the formation energies, in the order in which the acceptors would pin it, are −1.40 eV for S on Cl (−), −1.35 eV for O on H (−), −1.31 eV for the Na vacancy (−), −1.23 eV for O on Cl (−), −1.18 eV for S on H (−), −0.98 eV for H on C (−), −0.84 eV for interstitial Cl (−), −1.13 eV for the C vacancy (2−), −0.45 eV for the C vacancy (−, spin 1/2), −0.09 eV for Cl on O (−), 0.29 eV for Na on C (−), 0.35 eV for interstitial H (−), 0.43 eV for the H vacancy (−), 0.69 eV for Cl on C (−), 1.44 eV for C on S (2−), 0.88 eV for the Cl vacancy (−), 2.66 eV for interstitial C (2−), 3.77 eV for O on Na (2−, spin 1/2), 1.91 eV for C on S (−, spin 1/2), 2.17 eV for S on C (−, spin 1/2), 4.74 eV for the S vacancy (2−), 4.81 eV for C on O (2−), 2.63 eV for H on O (−), 2.88 eV for interstitial C (−, spin 1/2), 3.11 eV for O on Na (−), 3.18 eV for H on S (−), 3.25 eV for Na on Cl (−, spin 1/2), 3.70 eV for C on H (−), 3.77 eV for C on Cl (−), 4.78 eV for C on O (−, spin 1/2), 4.99 eV for the S vacancy (−, spin 1/2), 10.40 eV for O on S (2−), 5.56 eV for Na on O (−), 6.50 eV for Na on S (−), 7.11 eV for Cl on S (−) and 10.70 eV for O on S (−, spin 1/2). Where a defect costs more at a greater charge, by these energies it never takes that charge with the Fermi level in the gap. For a lower form of interstitial H (−), C on Na (−), S on Na (−) and Cl on Na (2−) there is only a rough estimate from PBEsol, by which each would pin the Fermi level later. S on Cl (−) has 1 C at 1.72 Å, where Cl had 1 C at 1.74 Å.", "The H vacancy (3+), the H vacancy (2+), the C vacancy (2+), the O vacancy (4+), the O vacancy (3+), the Cl vacancy (3+), the Cl vacancy (2+), the H₂O vacancy (2+), the H₂O vacancy (+), the C₆H₃SCl₂O₃ vacancy (3+), the C₆H₃SCl₂O₃ vacancy (2+), interstitial H (3+), interstitial H (2+), interstitial C (4+), interstitial C (3+), interstitial O (4+), interstitial O (3+), interstitial S (2+), interstitial Cl (3+), interstitial Cl (2+), Na on H (2+), Na on Cl (4+), Na on Cl (3+), H on Na (4+), H on C (3+), H on C (2+), H on O (3+), H on O (2+), H on Cl (2+), H on Cl (+), C on H (3+), C on H (2+), C on O (4+), C on Cl (3+), C on Cl (2+), O on H (3+), O on H (2+), O on S (2+), O on S (+), O on Cl (3+), O on Cl (2+), S on H (3+), S on H (2+), S on C (4+), S on C (3+), S on O (2+), S on Cl (3+), S on Cl (2+), Cl on H (2+), Cl on H (+), Cl on C (3+), Cl on O (3+), Cl on O (2+), Cl on S (3+) and Cl on S (2+) are left out, since each doesn't hold that charge here, and takes electrons from the valence band or from distant atoms. The H vacancy (3−), the H vacancy (2−), the C vacancy (4−), the C vacancy (3−), the O vacancy (2−), the O vacancy (−), the Cl vacancy (3−), the Cl vacancy (2−), the H₂O vacancy (2−), the H₂O vacancy (−), the C₆H₃SCl₂O₃ vacancy (3−), the C₆H₃SCl₂O₃ vacancy (2−), interstitial H (3−), interstitial H (2−), interstitial C (4−), interstitial C (3−), interstitial Cl (3−), interstitial Cl (2−), Na on H (2−), Na on H (−), Na on C (3−), Na on C (2−), Na on O (3−), Na on O (2−), Na on Cl (2−), H on C (3−), H on C (2−), H on O (3−), H on O (2−), H on S (3−), H on Cl (2−), H on Cl (−), C on Na (3−), C on H (3−), C on H (2−), C on O (4−), C on O (3−), C on S (4−), C on S (3−), C on Cl (3−), C on Cl (2−), O on Na (3−), O on H (3−), O on H (2−), O on C (2−), O on C (−), O on S (4−), O on S (3−), O on Cl (3−), O on Cl (2−), S on Na (3−), S on H (3−), S on H (2−), S on C (2−), S on O (2−), S on O (−), S on Cl (3−), S on Cl (2−), Cl on H (2−), Cl on H (−), Cl on C (5−), Cl on O (3−) and Cl on O (2−) are left out, since each doesn't hold that charge here, and gives electrons to the conduction band or to distant atoms. Na on O (2+), C on O (3+), S on Na (5+), Na on S (5−), H on S (2−), Cl on C (4−), Cl on S (5−) and Cl on S (7−) are left out, since each gave no energy, so a limit may in truth lie deeper in the gap. Whether a defect holds a charge was tested only in PBEsol or r²SCAN, so a state that is left out might be held with the Fermi level between r²SCAN's band edge and HSE06's. One of the runs for each of the H vacancy (+), the H vacancy (3+), the C vacancy (2+), the O vacancy (2+), the O vacancy (4+), the Cl vacancy (+), interstitial H (+), interstitial H (3+), interstitial C (4+), interstitial O (4+), interstitial S (2+), interstitial Cl (+), interstitial Cl (3+), Na on H (2+), Na on C (+), Na on Cl (4+), H on Na (4+), H on C (+), H on C (3+), H on O (3+), C on Na (+), C on H (+), C on H (3+), C on O (4+), C on Cl (+), C on Cl (3+), O on H (+), O on H (3+), O on C (2+), O on Cl (+), S on Na (+), S on H (3+), S on C (4+), S on O (2+), S on Cl (+), S on Cl (3+), Cl on H (2+), Cl on C (+), Cl on C (3+), Cl on O (3+), Cl on S (+), Cl on S (3+), the C vacancy (4−), interstitial H (3−), interstitial C (2−), interstitial C (4−), interstitial Cl (3−), Na on H (2−), Na on C (3−), Na on O (−), Na on O (3−), Na on S (−), H on C (3−), H on O (−), H on O (3−), H on S (3−), C on Na (−), C on Na (3−), C on H (−), C on H (3−), C on O (2−), C on O (4−), C on S (2−), C on S (4−), C on Cl (3−), O on Na (−), O on Na (3−), O on H (−), O on H (3−), O on C (2−), O on S (2−), O on S (4−), O on Cl (3−), S on Na (−), S on Na (3−), S on H (−), S on H (3−), S on C (2−), S on O (2−), Cl on Na (2−), Cl on H (2−), Cl on C (−), Cl on C (5−), Cl on O (−), Cl on O (3−) and Cl on S (−) gave no usable energy, so a cheaper form may have been missed. A hole or an electron in a wide orbital that is made of a band's own states is taken to move with that band's edge from r²SCAN to HSE06. The formation energies above include that change, which is 0.86 eV for C on Cl (+), 0.86 eV for O on C (2+), 0.86 eV for O on Cl (+), 0.86 eV for S on Cl (+), 0.86 eV for Cl on C (2+, spin 1/2), 0.75 eV for Na on O (−) and 0.38 eV for O on Na (2−, spin 1/2)."]}, "run_times": {"this_property": ["Our DFT code, r²SCAN single point, 2 runs (76 atoms): 11 s (15 k-points) and 25 s (48 k-points) on 16 vCPUs (AMD EPYC).", "Our DFT code, r²SCAN single point with band energies, 7 runs (76 atoms): from 18 s (15 k-points, bands at 18 k-points) to 39 s (15 k-points, bands at 48 k-points) on 16 vCPUs (AMD EPYC), summing to 3.2 min.", "Our DFT code, HSE06 single point with band energies (76 atoms, 8 k-points, bands at 1 k-point): 4.8 min on 32 vCPUs (AMD EPYC).", "Our DFT code, r²SCAN DFPT Γ-point phonons, permittivity and Born charges with their ground state (76 atoms, 15 k-points, further k-points of its own for the field's response): 4.4 min on 16 vCPUs (AMD EPYC).", "pydefect, finite-size charge corrections, 430 runs: 2 to 4 s each on 4 vCPUs, summing to 18 min.", "Our DFT code, r²SCAN DFPT permittivity and Born charges with their ground state (76 atoms, 15 k-points, further k-points of its own for the field's response): 96 s on 16 vCPUs (Intel Xeon).", "Our DFT code, RPA@r²SCAN dielectric matrix at one q-point with its ground state (76 atoms, 2 k-points, 3,923 empty bands, 100 eV screening cutoff): 13 min on 16 vCPUs (Intel Xeon).", "Our DFT code, DD-RSH-CAM single point (76 atoms, 8 k-points): 4.1 min on 32 vCPUs (Intel Xeon).", "Our DFT code, DD-RSH-CAM's screened stand-in single point with band energies (76 atoms, 8 k-points, bands at 1 k-point): 6.4 min on 32 vCPUs (Intel Xeon).", "Its runs, timed or not, include those on the perfect crystal, and any on an element, but not those behind its hull of competing phases."]}}